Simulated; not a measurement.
{"step": "Mo((CH3)3CN)2(N(CH3)2)2* → Mo((CH3)3CN)(N(CH3)2)2* + (CH3)3CN*", "covered_by": "H*, 8 in the cell, or 4.6 a nm²", "face": "Mo(110)", "about": "Part of a network of reactions for the thermal atomic layer deposition of Mo on itself. The slab was cut from the crystal at rev-vdW-DF2's lattice (a = 3.149 Å), and is 6.7 Å thick, with its lowest 50% of atoms held. In rev-vdW-DF2's tests of this slab with Cl, CO and an adatom, a finer k-mesh than the energies' moved an energy of adsorption by up to 0.03 eV (1.5%), a wider cell (where the site was the same) by 0.02 eV (0.8%), and more held layers by 0.02 eV (0.9%), where the percentages are of those energies' mean size. ", "method": "Plane-wave PAW DFT in our DFT code. rev-vdW-DF2 made the structures and vibrations, from starts that learned potentials proposed, and r²SCAN+rVV10, optB88-vdW and RPBE are single points on those structures. optB88-vdW is close kin to rev-vdW-DF2, so their agreement shows little. RPBE has no dispersion, so it binds large fragments too weakly, to the slab and to each other. A star marks what is adsorbed. Energies are electronic, with no zero-point energy unless they say so. PET-MAD ran with D3 dispersion. The slab is Mo100, with its lowest 50 atoms held, in a cell of 1.75 nm² by 25 Å, with a dipole correction. Its k-mesh is 2×2 shifted for structures and 3×3 for energies, which are extrapolated from a Gaussian smearing of 0.2 eV. Each energy had a search for lower electronic states. rev-vdW-DF2's also tested for a magnet, and the other methods have spin only where it found one. In a bond or a structure the slab's atoms are marked (s) and the layer's (l), and z is from the slab's highest atom under the layer alone. Atoms count as bonded within 1.22 times the sum of their covalent radii plus 0.1 Å, and hollows of different stacking aren't told apart. Wavenumbers are with the slab held still, so by the reduced mass the stretch of a bond to one of its atoms is too low, by up to about half where that atom is much the lighter. The layer is held still too, so the stretch of a heavy atom's bond to one of its light atoms can be several times too low. The layer's copies are spectators, and whatever the equation names is added to them. Every structure has that same count, which stay whole on the slab but are arranged anew, and its energy is taken against the layer alone, as its own search arranged it, which needn't be the lowest way. What is added can squeeze the spectators into the rest of a small cell, which can cost more than on a wide face at this coverage. Only a metal atom that is added, bare or in a complex, may bond to spectators, and not if one of its ligands is their like. Any other bond to one counts as another species, and so as another step. Whether such a layer would form, or last at a process's temperature, isn't tested here. Each reactant and product is at its lowest found, in a cell of its own with the whole layer. But Mo((CH3)3CN)2(N(CH3)2)2* was sought by landing the free molecule, so a lower form may lie behind a barrier. A path may pass through such a form, and the values still count from the given one.", "the_layer_alone_in_rev-vdW-DF2": {"copies_by_their_bonds": {"H to 3 Mo": 8}}, "search": "The learned potential PET-MAD began 18 scans and 40 guesses with the bonds half made, tried tops in 80 further arrangements of the spectators, and refined the lowest. DFT tried 3 of its lowest paths, and a lower one may exist. Moves between sites, of the spectators too, are taken to be faster than the step.", "known_errors": ["Against 15 barriers of small molecules on Ru, Rh, Ir and NiAl, derived from measurements (three are those of functionals that match molecular beams, one of them RPBE), the mean absolute error was 0.41 eV (46% of the mean size) in rev-vdW-DF2, 0.50 (55%) in r²SCAN+rVV10, 0.35 (39%) in optB88-vdW and 0.16 (18%) in RPBE. On average rev-vdW-DF2 put the 7 from the gas 0.56 eV (77%) too low, the 5 splittings on the surface 0.29 eV (31%) too low and the 3 recombinations 0.28 eV (22%) too high. In rev-vdW-DF2, 29 differences between them of over 0.2 eV (0.87 on average) were 58% off, and 86% had the right sign. So rev-vdW-DF2 missed our pass mark (0.2 eV and 25%, with differences under 50% off and 85% right in sign). RPBE met it. Trends between faces are barely tested. No measured case had a halogen, a precursor or a large ligand, or was on Mo or a silicide.", "In all 26 whole reactions that were checked against tabulated enthalpies (of metal halides, carbonyls and RuO₄), all four methods put the way from the gaseous precursor to the film too far uphill, by a mean 1.6 to 1.9 eV a molecule (47% to 57% of the mean size). Their spread doesn't show this error, and how it's shared among the steps is unknown.", "That check is of clean faces. Among spectators only two values were checked, water's binding among O on Ru and CO's barrier to burning among O on Rh (with 0.44 of a layer, against the measured 0.5), and the mean absolute error was 0.18 eV (20% of the mean size) in rev-vdW-DF2, 0.33 (37%) in r²SCAN+rVV10, 0.18 (21%) in optB88-vdW and 0.27 (30%) in RPBE. These are too few for a pass.", "A lower arrangement may exist. A fragment that is no step's reactant has seldom had such a start.", "Of 161 random states and tops on covered faces, a search twice as long from another seed found one lower by over 0.1 eV for 29 (18%), by 1.12 eV at most, and only a higher one for 25. It found one for 1 of the 2 that had none.", "In 14 random cases with no spin in the narrower cells, VASP's r²SCAN+rVV10 gave the saddles' heights over their two ends within 0.008 eV of this program's on average (1.0% of their mean size), and 0.04 eV at worst."], "outcome": "The top is a saddle that was converged on DFT's forces, with a negative curvature along its mode. DFT relaxations from its two sides gave the structures before and after it. Those could stop at 0.05 eV/Å, so either may be a shelf and no true minimum.", "top_above_the_reactants_eV": {"covered": {"rev-vdW-DF2": 0.51, "r²SCAN+rVV10": 0.5, "optB88-vdW": 0.49, "RPBE": 0.31, "range": "0.20 eV, 44% of their mean size (0.02 eV without RPBE)"}, "clean": {"rev-vdW-DF2": 0.46, "r²SCAN+rVV10": 0.46, "optB88-vdW": 0.44, "RPBE": 0.21}}, "top_above_the_free_molecule_eV": {"covered": {"rev-vdW-DF2": -4.09, "r²SCAN+rVV10": -4.74, "optB88-vdW": -4.13, "RPBE": -0.01, "range": "4.73 eV, 146% of their mean size (0.65 eV without RPBE)", "signs": "too near zero to tell"}, "clean": {"rev-vdW-DF2": -4.22, "r²SCAN+rVV10": -4.81, "optB88-vdW": -4.24, "RPBE": -0.22}}, "rise_of_the_top_from_the_clean_face_eV": {"rev-vdW-DF2": 0.13, "r²SCAN+rVV10": 0.08, "optB88-vdW": 0.11, "RPBE": 0.21, "range": "0.13 eV, 98% of their mean size (0.05 eV without RPBE)", "signs": "agree"}, "entrance": "PET-MAD pressed the molecule through the layer onto the slab and lifted it off in several ways, and DFT relaxed only the highest point of the lowest one or two, with the height of its centre held and springs that keep its bonds from stretching far, which can raise it. A point whose layer then moved by over 0.8 Å is passed over, so the easiest way in may be lower. It lay 3.0 Å from the slab, and at -0.63 eV against the free molecule in rev-vdW-DF2. So no clear barrier over the gas was seen, but the potential may hide one further in.", "rates": {"about": "By transition-state theory, at kT/h over the highest in free energy of the top and the two sides, with no tunnelling, diffusion or count of equivalent paths. Where two fragments meet, a constant is per site, and is to be multiplied by both coverages. The adsorbate's atoms vibrate harmonically on a rigid slab, with imaginary modes and those under 50 cm⁻¹ raised to that, which understates the entropy of what is loosely bound. They leave out the layer's own vibrations and the entropy of its arrangements. The products apart have no energy here, so no rise to them is counted.", "°C": [200, 300, 400], "forward": {"rev-vdW-DF2_zero_point_change_to_the_top_eV": -0.02, "rev-vdW-DF2_prefactor_over_the_top_at_300_°C_per_s": "1.7e+13", "log10_rate_constant_per_s": {"rev-vdW-DF2": [7.9, 8.9, 9.6], "r²SCAN+rVV10": [8.1, 9.0, 9.7], "optB88-vdW": [8.2, 9.1, 9.8], "RPBE": [10.0, 10.6, 11.0], "range": [2.1, 1.7, 1.4], "range_without_RPBE": [0.3, 0.2, 0.2]}}, "from_the_gas": {"about": "Of an ideal gas that is trapped at every collision, and then either leaves or takes this step, on 15 sites a nm². It assumes a free way to where the path begins, which may be a ready hole in the layer, so the real chance may be orders of magnitude lower.", "collisions_per_site_and_s_at_10_Pa": [4500.0, 4100.0, 3700.0], "log10_chance_per_collision_if_the_way_in_is_free": {"rev-vdW-DF2": [0.0, 0.0, 0.0], "r²SCAN+rVV10": [0.0, 0.0, 0.0], "optB88-vdW": [0.0, 0.0, 0.0], "RPBE": [-10.3, -10.3, -10.3], "range": [10.3, 10.3, 10.3], "range_without_RPBE": [0.0, 0.0, 0.0]}}}, "in_rev-vdW-DF2": {"apart": {"Mo((CH3)3CN)2(N(CH3)2)2*": "Mo to 4 Mo; N to 1 Mo (×4)"}, "along_the_path": {"before": {"eV_against_the_top_on_the_structures_mesh": -0.41, "parting_Mo1–N29_Å": 2.09, "bonded": "Mo to 4 Mo; N to 1 Mo (×4)"}, "top": {"eV_against_the_top_on_the_structures_mesh": 0.0, "parting_Mo1–N29_Å": 3.64, "bonded": "Mo to 4 Mo; N to 1 Mo (×4)"}, "after": {"eV_against_the_top_on_the_structures_mesh": -0.87, "parting_Mo1–N29_Å": 4.74, "bonded": "Mo to 3 Mo; N to 1 Mo (×3); N to 3 Mo"}}, "at_the_top": {"bonds_to_the_slab_Å": {"Mo1–Mo(s)": [2.58, 2.67, 2.67, 3.36], "N15–Mo(s)": [2.03], "N29–Mo(s)": [1.85], "N34–Mo(s)": [2.24], "N43–Mo(s)": [2.24]}, "own_bonds_Å": {"C2–C6": 1.54, "C6–C7": 1.54, "C6–C11": 1.53, "Mo1–N15": 1.92, "C6–N15": 1.48, "C16–C20": 1.54, "C20–C21": 1.54, "C20–C25": 1.55, "C20–N29": 1.47, "Mo1–N34": 2.14, "C30–N34": 1.47, "N34–C35": 1.47, "Mo1–N43": 2.14, "C39–N43": 1.47, "N43–C44": 1.47}, "bader_charge_e": -1.61, "bader_charges_e": {"Mo1": 1.05, "C2": 0.01, "C6": 0.35, "C7": 0.01, "C11": 0.01, "N15": -1.09, "C16": -0.0, "C20": 0.37, "C21": -0.0, "C25": 0.02, "N29": -1.12, "C30": 0.29, "N34": -1.11, "C35": 0.28, "C39": 0.28, "N43": -1.11, "C44": 0.28}, "work_function_eV": {"the_layer_alone": 4.85, "with_it": 3.44}, "wavenumbers_cm-1": "88i 61 67 68 69 83 90 100 108 113 124 133 157 177 177 184 192 194 202 215 227 234 241 246 260 270 282 285 293 305 309 323 329 349 351 361 373 376 382 431 433 460 473 493 503 513 518 520 619 771 777 882 884 889 892 906 918 919 925 946 983 997 1000 1001 1002 1004 1005 1055 1056 1093 1100 1110 1114 1139 1143 1172 1176 1183 1183 1188 1189 1317 1325 1327 1332 1348 1353 1359 1361 1377 1382 1394 1398 1400 1405 1410 1414 1415 1417 1424 1426 1430 1431 1435 1438 1439 1440 1451 1454 1460 1468 2762 2806 2808 2811 2816 2824 2834 2838 2850 2865 2869 2873 2876 2899 2928 2956 2959 2967 2967 2973 2990 2999 3013 3018 3041 3043 3046 3053 3060 3078", "to_the_nearest_spectators_Å": ["H22–H(l) 2.40", "H17–H(l) 2.44", "H32–H(l) 2.52"], "structure_Å": "Mo1 0.00 0.00 2.15; C2 -2.30 3.19 3.38; H3 -2.92 3.59 4.20; H4 -2.76 3.56 2.44; H5 -1.29 3.62 3.47; C6 -2.30 1.66 3.41; C7 -1.64 1.16 4.71; H8 -1.65 0.06 4.75; H9 -2.17 1.54 5.59; H10 -0.59 1.51 4.77; C11 -3.76 1.19 3.36; H12 -3.86 0.10 3.44; H13 -4.24 1.52 2.42; H14 -4.34 1.65 4.18; N15 -1.55 1.12 2.26; C16 4.96 -2.05 3.20; H17 4.99 -0.95 3.20; H18 5.56 -2.42 2.34; H19 5.46 -2.41 4.12; C20 3.52 -2.58 3.12; C21 3.55 -4.11 3.22; H22 2.53 -4.54 3.19; H23 4.04 -4.43 4.15; H24 4.13 -4.55 2.38; C25 2.74 -2.04 4.34; H26 3.29 -2.30 5.26; H27 1.74 -2.49 4.41; H28 2.63 -0.95 4.31; N29 2.91 -2.16 1.85; C30 1.20 2.79 2.74; H31 1.00 2.82 3.83; H32 0.28 3.13 2.23; H33 2.02 3.51 2.54; N34 1.57 1.44 2.29; C35 2.87 1.15 2.91; H36 2.81 1.22 4.02; H37 3.62 1.89 2.58; H38 3.21 0.15 2.62; C39 -0.23 -3.08 2.89; H40 0.83 -3.10 2.63; H41 -0.70 -4.03 2.55; H42 -0.35 -3.05 4.00; N43 -0.90 -1.94 2.26; C44 -2.31 -2.01 2.65; H45 -2.44 -1.85 3.74; H46 -2.91 -1.22 2.15; H47 -2.74 -3.01 2.42; Mo(s) -1.40 1.02 0.24; Mo(s) -0.52 -1.60 0.08; Mo(s) 1.36 1.04 0.09; Mo(s) 2.25 -1.59 0.22; H(l) 1.64 -5.10 1.04; H(l) 5.37 0.14 1.05; H(l) 0.76 5.33 1.09"}}, "run_times": ["a search for a fragment's layers with the learned potential PET-MAD (142 atoms): 2,122 s on 16 vCPUs (AMD EPYC).", "anneals by molecular dynamics, and relaxations with a learned potential, and not DFT (108 atoms): 107 s on one shared H100.", "relaxations with a learned potential, and not DFT (108 atoms): 2 s on one shared H100.", "rev-vdW-DF2 relaxation of a slab in our DFT code, 4 runs (108 atoms): 71 to 119 s each on 16 vCPUs (AMD EPYC).", "rev-vdW-DF2 single point on a slab in our DFT code, with a search for lower electronic states, 3 runs (108 to 155 atoms): 48 to 836 s each on 16 vCPUs (AMD EPYC).", "a search for a fragment's poses with the learned potential PET-MAD (147 atoms): 1,526 s on 16 vCPUs (AMD EPYC).", "a search for a step's saddles with the learned potential PET-MAD, 3 runs (147 to 155 atoms): 925 to 1,987 s each on 16 vCPUs (AMD EPYC).", "a search for a fragment's poses among spectators with the learned potential PET-MAD (155 atoms): 1,338 s on 16 vCPUs (AMD EPYC).", "rev-vdW-DF2 search for a saddle and its ends in our DFT code, with the learned potential PET-MAD choosing the steps (155 atoms): 3,257 s on 16 vCPUs (AMD EPYC).", "a run of our DFT code that needed more memory (108 atoms): 444 s on 16 vCPUs (AMD EPYC).", "rev-vdW-DF2 single point on a slab in our DFT code, with a search for lower electronic states (108 atoms): 205 s on 32 vCPUs (AMD EPYC).", "r²SCAN+rVV10 single point on a slab in our DFT code, with a search for lower electronic states, 2 runs (108 to 155 atoms): 216 to 463 s each on 16 vCPUs (AMD EPYC).", "optB88-vdW single point on a slab in our DFT code, with a search for lower electronic states, 2 runs (108 to 155 atoms): 85 to 125 s each on 16 vCPUs (AMD EPYC).", "RPBE single point on a slab in our DFT code, with a search for lower electronic states, 2 runs (108 to 155 atoms): 67 to 116 s each on 16 vCPUs (AMD EPYC).", "rev-vdW-DF2 force constants of an adsorbate by finite differences in our DFT code, 8 runs (155 atoms): 1,521 to 2,058 s each on 16 vCPUs (AMD EPYC)."]}